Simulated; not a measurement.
{"formula": "CaO2", "space_group": "C2/c", "property": "band gap", "method": {"name": "HSE06, without phonons or spin–orbit coupling, but for the values that name the coupling", "program": "dft"}, "notes": ["HSE06's band edges were sought on its k-mesh, at points where the ground state's bands lie at or near their edges, and where its own levels pointed to a narrower gap. So a place that symmetry doesn't fix is usually taken from those bands, and is only rough.", "Coordinates of k are in the reciprocal axes of the conventional cell."], "structure": {"cell": {"a": 6.768, "b": 3.636, "c": 6.995, "beta": 118.15}, "sites": [["Ca", "4e", 0, 0.1422, 0.25], ["O", "8f", 0.2434, 0.1434, 0.0879]], "relaxed_in": "r²SCAN", "starting_structure": "a calculated one from the Open Quantum Materials Database"}, "values": {"band_gap_eV": 5.17, "gap_type": "indirect", "valence_top_at": "zone-boundary point k = (1, 0, 0)", "conduction_bottom_at": "near k = (0, 0.14, 0)", "least_direct_gap_eV": 5.84, "least_direct_gap_at": "near k = (0, 0.21, 0)", "band_gap_with_spin_orbit_eV": 5.17}, "ground_state": {"method": "r²SCAN", "program": "dft", "energy_above_hull_meV_per_atom": 0, "band_gap_eV": 3.61, "magnetic_order": "none"}, "notes_on_the_results": {"notes": ["Spin–orbit coupling doesn't change the gap in r²SCAN on this structure, and so is taken not to change HSE06's."], "on_the_method": {"known_error": "In our tests on crystals other than halides to which it gave 4 to 6 eV, HSE06 missed 14 measured band gaps by 0.4 eV on average, nearly always too narrow, and 28 edges of absorption by as much, either way."}}, "run_times": {"this_property": ["HSE06 single point with band energies (6 atoms, 64 k-points, bands at 5 k-points): 6 s on 16 vCPUs (AMD EPYC).", "r²SCAN+SOC single point with band energies (6 atoms, 128 k-points, with a search for the band edges over many further k-points): 7 s on 16 vCPUs (AMD EPYC).", "Together these used 3.5 vCPU-minutes.", "Of these, the runs added for a study of the band edges with spin–orbit coupling (methods run: r²SCAN+SOC) used 1.9 vCPU-minutes.", "A calculation may also rest on runs that weren't added for it."]}}